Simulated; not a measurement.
{"formula": "TlAgPbCl4", "space_group": "P2_1/m", "property": "electric field gradients and quadrupole couplings", "method": {"name": "r²SCAN+rVV10", "program": "dft", "known_error": "In our tests on 74 crystals, 83 quadrupole couplings of various elements lay typically 10% from the measured ones, and within 25% four times in five, though small ones can be far off."}, "notes": ["The gradients are for atoms at rest. Vzz is the tensor's principal value of largest size. A coupling is the size of eQVzz/h, for the isotope's tabulated quadrupole moment Q (Stone, IAEA, INDC(NDS)-0833, 2021). A site's number counts its element's sites in the structure's order.", "Spin–orbit coupling is left out, which can move the gradients at and beside Tl and Pb. In our tests it moved some heavy elements' by next to nothing, and Bi's in Bi₂Se₃ by over half.", "We haven't compared a gradient at Tl and Pb with measurement, so the known error doesn't cover it.", "The remaining notes are on the crystal's structure and ground state.", "r²SCAN+rVV10 puts Cu's and Ag's filled d levels too high, so such a compound's gap is typically 1 to 2 eV too narrow, and can close.", "With spin–orbit coupling a gap in r²SCAN+rVV10 is usually too narrow, so it needn't be nearer the real one than the gap without."], "caution": "Some of these results are doubtful; see the notes after them.", "structure": {"cell": {"a": 6.917, "b": 6.697, "c": 8.792, "beta": 111.15}, "sites": [["Tl", "2e", 0.2344, 0.25, 0.0557], ["Ag", "2e", 0.7489, 0.25, 0.7073], ["Pb", "2e", 0.2333, 0.25, 0.5633], ["Cl", "2e", 0.548, 0.25, 0.397], ["Cl", "2e", 0.5638, 0.25, 0.8979], ["Cl", "4f", 0.0315, 0.5102, 0.7167]], "relaxed_in": "r²SCAN+rVV10", "starting_structure": "a calculated one from the Alexandria database"}, "values": {"sites": {"Tl": {"Vzz_1e21_V_per_m2": -9.14, "asymmetry": 0.95}, "Ag": {"Vzz_1e21_V_per_m2": -6.9, "asymmetry": 0.17}, "Pb": {"Vzz_1e21_V_per_m2": -11.1, "asymmetry": 0.93}, "Cl1": {"Vzz_1e21_V_per_m2": 5.82, "asymmetry": 0.15, "Vzz_axis": "towards a neighbouring Ag", "isotope": "35Cl", "quadrupole_coupling_size_MHz": 11.5, "highest_NQR_line_MHz": 5.77}, "Cl2": {"Vzz_1e21_V_per_m2": 9.1, "asymmetry": 0.43, "Vzz_axis": "towards a neighbouring Ag", "isotope": "35Cl", "quadrupole_coupling_size_MHz": 18.0, "highest_NQR_line_MHz": 9.26}, "Cl3": {"Vzz_1e21_V_per_m2": -3.45, "asymmetry": 0.79, "Vzz_axis": "at 37° to its shortest bond (to Ag)", "isotope": "35Cl", "quadrupole_coupling_size_MHz": 6.82, "highest_NQR_line_MHz": 3.74}}}, "ground_state": {"method": "r²SCAN+rVV10", "program": "dft", "energy_above_hull_meV_per_atom": 71, "magnetic_order": "none"}, "notes_on_the_results": {"notes": ["By Löwdin's projections, Cl1's p orbital along the axis of Vzz holds 1.78 electrons, and the two across it 1.88 each on average; Cl2's p orbital along the axis of Vzz holds 1.75 electrons, and the two across it 1.87 each on average; Cl3's p orbital along the axis of Vzz holds 1.87 electrons, and the two across it 1.80 each on average. These counts move charge from anions to cations, so they compare only between sites with like neighbours, and to about 0.03 electron. In our tests an imbalance of under 0.2 electron followed the gradient poorly.", "Where the asymmetry is near 1, Vzz's sign and axis say little."]}, "run_times": {"this_property": ["r²SCAN+rVV10 single point with electric field gradients (14 atoms, 96 k-points): 12 s on 16 vCPUs (Intel Xeon).", "r²SCAN+rVV10 single point (14 atoms, 96 k-points): 59 s on 16 vCPUs (Intel Xeon).", "Together these used 19 vCPU-minutes."]}}